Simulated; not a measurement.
{"property": "core-level binding energies and their shifts (XPS)", "molecule": "tBuNH2", "molecule_name": "tert-butylamine", "structure_from": "One conformer of a single free molecule, which r²SCAN+rVV10 in our DFT code relaxed from the learned potential OrbMol's. Some such vapours are largely dimers, and some of these compounds may never have been made.", "series": ["Core levels of ammonia and the primary amines, RNH2, as free molecules, changing the group R"], "definition": "A binding energy is the energy that takes one electron out of that atom's core shell, with the other electrons relaxed and the nuclei held, as in the main line of an X-ray photoelectron spectrum (XPS). It counts from the vacuum level. A shift is this line less the other, so that a positive one is a higher binding energy. Its initial-state part is the change in the depth of the shell's Kohn–Sham level without a hole, and its final-state part is the rest, which is negative where the hole is better screened. Satellites, multiplets and vibrations are left out.", "method": "Plane-wave PAW DFT in VASP 6.6.1, in r²SCAN, HSE06, RPBE and PBEsol, all on that one structure, with a cutoff of 450 eV, real-space projectors, Gaussian smearing of 0.05 eV and a cube 15 Å wide, with the Coulomb kernel cut off. The PAW files are C, N_GW and H. Each energy is the difference of two self-consistent total energies, with and without the hole (ΔSCF). The hole is spherical and has no spin, and the rest of the core is frozen. The runs have no spin. The electron leaves the molecule. With a hole the bands' fillings are held, with few or no empty bands, so VASP's warnings of too few bands and of their order are expected. The energy is minimised until a step gains under 3 meV, or for at most 40 steps (twice, if those still gain over 30), in PBEsol from the ground state's orbitals, and then in each other functional from the last one's. That aims at the state which grows out of the ground state, though where the hole pulls an empty level down, electrons can drift into it. Charges are Bader's, from critic2, and count the hole's own. They're only a rough guide to a shift, since a hole makes its atom's basin swell, and the border between two atoms of one element moves easily.", "scale": "The calculation gives only differences, so each functional is made to match one measured line of each element, which no shift depends on: C 1s at 290.84 eV in CH4 gas (as given by Wang and Chong, 2025); N 1s at 405.52 eV in NH3 gas (as given by Jana and Herbert, 2023).", "known_errors": "Our lab check was on free molecules. r²SCAN missed 90 measured shifts between two gases or two atoms of one by 0.14 eV on average, or 7% of their mean size (HSE06 by 0.16 eV, RPBE by 0.21 eV and PBEsol by 0.17 eV), and by 0.8 at most, and had the right sign in 86 of the 86 of 0.2 eV or more. That met our own marks. On the molecules by which we chose the PAW files, r²SCAN's shifts differed on average from those of all-electron PySCF, whose whole core relaxes, by 0.05 eV for C (1%; 10 molecules; 0.03 eV in the final-state part alone) and 0.04 eV for N (1%; 8 molecules; 0.02 eV in the final-state part alone). A line also depends on its structure: bonds 0.02 Å shorter moved one molecule's Hf 4f by 0.22 eV.", "second_code": "PySCF repeated the shifts on the same structures, also with a spherical hole that has no spin, but always in the line's own shell, and with the whole core relaxed. Its r²SCAN has all electrons, scalar relativity (X2C), and Dyall's triple-zeta basis, with its core functions on the hole's atom. That missed 84 of our check's measured shifts by 0.14 eV on average, or 7%, where VASP's r²SCAN missed them by 0.13. Its CCSD(T) correlates the valence of a Hartree–Fock state, in which our own script holds the hole as a fixed potential. It has no relativity, and def2-TZVP, which is uncontracted on the hole's atom. That missed 59 of our check's measured shifts by 0.07 eV on average, or 3%, where VASP's r²SCAN missed them by 0.10.", "lines": [{"line": "C 1s", "atom": "C1", "which_is": "C bonded to 3 H and C", "atoms_like_it_with_itself": 3, "bond_lengths_ang": {"H": [1.09, 1.09, 1.09], "C": [1.53]}, "binding_energy_eV": {"r²SCAN": 290.33, "HSE06": 290.34, "RPBE": 290.31, "PBEsol": 290.37}, "shifts": [{"from": "free CH4's C bonded to 4 H", "eV": {"r²SCAN": -0.51, "HSE06": -0.5, "RPBE": -0.54, "PBEsol": -0.47}, "initial-state_part_in_r²SCAN_eV": 0.13, "final-state_part_in_r²SCAN_eV": -0.64}], "that_shift_in_PySCF": {"eV": {"r²SCAN": -0.51, "CCSD(T)": -0.47}}, "in_r²SCAN": {"bader_charge_without_and_with_the_hole_e": [0.06, -1.08], "range_of_the_like_atoms'_initial-state_shifts_from_this_one_eV": [0.0, 0.07]}}, {"line": "C 1s", "atom": "C2", "which_is": "C bonded to N and 3 C", "atoms_like_it_with_itself": 1, "bond_lengths_ang": {"N": [1.47], "C": [1.53, 1.53, 1.53]}, "binding_energy_eV": {"r²SCAN": 291.48, "HSE06": 291.54, "RPBE": 291.43, "PBEsol": 291.61}, "shifts": [{"from": "free CH4's C bonded to 4 H", "eV": {"r²SCAN": 0.64, "HSE06": 0.7, "RPBE": 0.59, "PBEsol": 0.77}, "initial-state_part_in_r²SCAN_eV": 1.59, "final-state_part_in_r²SCAN_eV": -0.95}], "that_shift_in_PySCF": {"eV": {"r²SCAN": 0.61, "CCSD(T)": 0.52}}, "in_r²SCAN": {"bader_charge_without_and_with_the_hole_e": [0.42, -0.7]}}, {"line": "N 1s", "atom": "N3", "which_is": "N bonded to 2 H and C", "atoms_like_it_with_itself": 1, "bond_lengths_ang": {"H": [1.02, 1.02], "C": [1.47]}, "binding_energy_eV": {"r²SCAN": 404.53, "HSE06": 404.54, "RPBE": 404.49, "PBEsol": 404.58}, "shifts": [{"from": "free NH3's N bonded to 3 H", "eV": {"r²SCAN": -0.99, "HSE06": -0.98, "RPBE": -1.03, "PBEsol": -0.94}, "initial-state_part_in_r²SCAN_eV": -0.08, "final-state_part_in_r²SCAN_eV": -0.91}], "that_shift_in_PySCF": {"eV": {"r²SCAN": -0.98, "CCSD(T)": -0.88}}, "in_r²SCAN": {"bader_charge_without_and_with_the_hole_e": [-1.12, -1.16]}}], "agreement_of_the_functionals": {"shifts_whose_sign_they_agree_on": 3, "shifts_whose_sign_they_disagree_on": 0, "their_mean_span": "0.11 eV, or 15% of the shifts' mean size"}, "structure": {"about": "In Å. The atoms with lines are numbered.", "atoms": ["C1 0.00 0.00 0.00", "C2 1.40 0.35 -0.49", "N3 1.25 1.39 -1.53", "C 2.22 0.95 0.64", "C 2.09 -0.91 -1.03", "H -0.50 0.89 0.38", "H -0.61 -0.41 -0.81", "H 0.04 -0.75 0.79", "H 2.34 0.24 1.46", "H 3.22 1.23 0.29", "H 1.73 1.85 1.03", "H 1.52 -1.34 -1.85", "H 2.20 -1.67 -0.25", "H 3.09 -0.67 -1.40", "H 2.17 1.64 -1.89", "H 0.73 1.02 -2.31"]}, "run_times": ["a molecule's ground state and core hole in PySCF, in r²SCAN, 3 runs (16 atoms): 163 to 184 s each on 16 vCPUs (AMD EPYC, Intel Xeon).", "a molecule's ground state and core hole in PySCF, in CCSD(T), 3 runs (16 atoms): 717 to 913 s each on 16 vCPUs (AMD EPYC)."]}